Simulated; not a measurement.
{"formula": "GdPSe2S2", "space_group": "P-1", "property": "band gap", "method": {"name": "HSE06, without phonons or spin–orbit coupling", "program": "dft", "known_error": "In our tests on 150 semiconductors to which it gave 1 to 4 eV, HSE06 missed the measured gap by 0.3 eV on average, and was up to about 1 eV too narrow in ionic ones."}, "notes": ["Whether the gap is direct is judged in the zone of the magnetic cell, which is twice as large as the crystal's primitive cell and folds its bands.", "HSE06 with spin–orbit coupling isn't set up here for magnets.", "The remaining notes are on the crystal's structure and ground state.", "r²SCAN+rVV10 can choose the wrong magnetic order, or give one to a crystal that really has none."], "caution": "The crystal's structure or ground state is in some doubt; see the notes after the results.", "values": {"band_gap_eV": 2.61, "gap_type": "indirect", "least_direct_gap_eV": 2.73, "band_gap_with_spin_orbit_eV": null}, "structure": {"cell": {"a": 6.568, "b": 6.722, "c": 6.89, "alpha": 86.52, "beta": 86.98, "gamma": 85.34}, "sites": [["Gd", "2i", 0.2074, 0.2112, 0.0677], ["P", "2i", 0.3025, 0.7617, 0.7925], ["Se", "2i", 0.1092, 0.5164, 0.742], ["Se", "2i", 0.3733, 0.7617, 0.1059], ["S", "2i", 0.1036, 0.0107, 0.7408], ["S", "2i", 0.4427, 0.247, 0.3804]], "relaxed_in": "r²SCAN+rVV10", "starting_structure": "a calculated one from the Open Quantum Materials Database"}, "ground_state": {"method": "r²SCAN+rVV10", "program": "dft", "energy_above_hull_meV_per_atom": 11, "band_gap_eV": 2.02, "magnetic_order": "antiferromagnetic", "kind_of_order_is_decided_in_this_method": false}, "notes_on_the_results": {"notes": ["The remaining notes are on the crystal's structure and ground state.", "The magnetic order is undecided, since the lowest states are too close to rank with confidence.", "The gap depends on the order: in r²SCAN+rVV10 and on the same k-points, another state, with a net moment of 7.0 μB per formula unit, has a gap that is 0.11 eV narrower."]}, "run_times": {"this_property": ["HSE06 single point with band energies (24 atoms, 12 k-points, bands at 10 k-points, spin-polarised): 77 s on 32 vCPUs (Intel Xeon)."]}}